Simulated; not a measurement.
{"material": "bilayer LuBiTe₃", "family": "van der Waals bilayers", "design": {"layer": "LuBiTe3"}, "joint": "bilayer LuBiTe₃", "method": "Two layers in vacuum, at 0 K, with their atoms and lattice relaxed in r²SCAN+rVV10 (PAW, 500 eV, and 700 eV for the lattice). They are also pressed up to 1.2 Å closer and relaxed again, and the lower minimum is kept. Stiffnesses are those between the layers' centres of mass, with each plane of atoms free to move as a whole, and that for shear is the mean of two directions. The parted layers keep the joint's lattice. Where a crystal has two unlike gaps that alternate, only one is calculated. What is given for one layer is the bottom one's, and the top one may differ. A gap under 0.05 eV is given as 0. None is given unless r²SCAN+rVV10's runs agree in each atom's moment and in the direct gap at the zone's centre, and HSE06 keeps the atoms' spins. Nothing outside screens the layers' dipole, so a thick crystal's joint may differ. No other stacking, magnetic order or charge-density wave is sought. The band gaps weren't checked against measurements.", "check_against_measurements": {"summary": "Against the shear modes of few-layer graphene, hBN and 18 stacks of chalcogenides, measured by Raman scattering or pump and probe, the mean shear stiffness was 38% off in a change between two of them, and it met the check's bar only without Bi₂Te₃ (Zhao et al., 2014), which had been set aside beforehand. It was too low in every case, and by 26 to 62% in the tellurides, among them MnBi₂Te₄ (Bartram et al., 2022), the only magnet or ternary, and one crystal's softer direction was threefold off (Froehlicher et al., 2017). Against breathing modes the normal stiffness was too low in 17 of 20 crystals, and most of its error is from Bi₂Te₃ and MnBi₂Te₄, whose measurements others contradict. The gap was 0.15 Å wider on average than 26 bulk crystals' (Crystallography Open Database), or 0.08 Å without the four whose outermost atoms are pnictogens. The work of separation missed its bar, and at 0.19 J/m² off in a change did no better than predicting none.", "properties": {"shear stiffness": {"bar": "met", "least_change_taken_as_resolved": "40%"}, "normal stiffness": {"bar": "missed, with an error in a change of 76% on all 20 crystals, against a bar of 28%, and 104% for predicting no change", "least_change_taken_as_resolved": "80%"}, "gap between the layers": {"bar": "missed, with an error in a change of 0.33 Å, against a bar of 0.15, and 0.64 for predicting no change", "least_change_taken_as_resolved": "0.35 Å"}}, "failed": {"work of separation": "an error in a change of 0.19 J/m², against a bar of 0.10 and 0.19 for predicting no change"}}, "caution": "Some of these results are doubtful; see the notes after them.", "start": "The layers began as they lie in a library's structure of the crystal, which a learned potential had relaxed, or had left as listed if it hardly moved it. The library doesn't list that structure as measured. Their gap began at 3.23 Å. Once relaxed, they were pressed 1.2 Å closer and relaxed again, which led to the same energy, within 0.002 J/m².", "spins": "The calculation has no spin polarisation.", "k_mesh": [14, 14], "values": {"normal_stiffness_GPa_per_nm": 36.4, "breathing_mode_per_cm": 16.1, "breathing_mode_share_of_rigid_motion": 0.99, "shear_stiffness_GPa_per_nm": 11.8, "shear_modes_per_cm": [9.2, 9.2], "gap_between_outermost_nuclei_angstrom": 3.264, "nearest_atoms": "Te–Te", "nearest_distance_angstrom": 4.11, "work_of_separation_J_per_m2": 0.266, "rigid_pull_angstrom_and_J_per_m2": [[-0.3615, 0.0372], [-0.1815, 0.008], [-0.0015, 0.0], [0.1785, 0.0057], [0.3585, 0.0197], [0.5385, 0.0382], [0.7185, 0.0586], [0.8985, 0.0793], [1.0785, 0.0992]], "one_layer_as_it_lies_in_the_joint": {"method": "HSE06 plus r²SCAN+rVV10's spin–orbit shift", "band_gap_eV": 0.44}, "bilayer": {"method": "HSE06 and r²SCAN+rVV10. No gap is given, since the coupling narrows one layer's gap by more than the bilayer's whole gap in r²SCAN+rVV10, and so has probably inverted its bands", "band_gap_eV": null}}, "structure_before_relaxing": {"lattice_angstrom": [[4.3691, 0.0, 0.0], [-2.1846, 3.7838, 0.0], [0.0, 0.0, 32.4]], "symbols": ["Lu", "Te", "Te", "Bi", "Te", "Lu", "Te", "Te", "Bi", "Te"], "positions_angstrom": [[0.0, 0.0, 13.018], [2.185, 1.261, 11.128], [0.0, 2.523, 14.587], [0.0, 2.523, 8.92], [0.0, 0.0, 7.206], [2.185, 1.261, 23.624], [0.0, 2.523, 21.734], [0.0, 0.0, 25.194], [0.0, 0.0, 19.527], [2.185, 1.261, 17.813]], "layer": [0, 0, 0, 0, 0, 1, 1, 1, 1, 1]}, "structure": {"lattice_angstrom": [[4.3241, 0.0, 0.0], [-2.162, 3.7448, 0.0], [0.0, 0.0, 32.4]], "symbols": ["Lu", "Te", "Te", "Bi", "Te", "Lu", "Te", "Te", "Bi", "Te"], "positions_angstrom": [[0.0, 0.0, 13.04], [2.162, 1.248, 11.12], [0.0, 2.497, 14.569], [0.0, 2.497, 8.993], [0.0, 0.0, 7.281], [2.162, 1.248, 23.599], [0.0, 2.497, 21.67], [0.0, 0.0, 25.121], [0.0, 0.0, 19.547], [2.162, 1.248, 17.833]], "layer": [0, 0, 0, 0, 0, 1, 1, 1, 1, 1]}, "notes_on_the_results": {"warnings": ["The layers are polar. In r²SCAN+rVV10 their own field steps the vacuum level by 1.26 eV across one layer, and by 2.49 eV across the bilayer. Such a field shifts the levels on one side against those on the other, and so can narrow a band gap far below that of a thick crystal.", "With spin–orbit coupling the bilayer's step falls to 1.79 eV, probably as charge crosses between the layers. The joint's energies have no coupling, and leave that out."]}, "run_times": ["r²SCAN+rVV10 relaxation of the lattice in the DFT code, 2 runs (10 atoms): 107 to 192 s each on 16 vCPUs (AMD EPYC).", "r²SCAN+rVV10 relaxation, with the dipole correction, 3 runs (5 to 10 atoms): 19 to 74 s each on 8 vCPUs (AMD EPYC, Intel Xeon).", "r²SCAN+rVV10 single points, with the dipole correction, 6 runs (10 atoms): 254 to 2,017 s each on 8 vCPUs (Intel Xeon).", "r²SCAN+rVV10, also with spin–orbit coupling, and HSE06 band edges, 2 runs (5 to 10 atoms): 49 to 77 s each on 16 vCPUs (AMD EPYC, Intel Xeon)."]}